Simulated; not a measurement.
{"formula": "Cu2CrS4", "space_group": "P-42m", "property": "refractive index and optical absorption", "method": {"name": "r²SCAN+rVV10 by independent particles, moved to HSE06's gap, without excitons, local fields, phonons or spin–orbit coupling", "program": "dft"}, "notes": ["The onsets share the error of HSE06's gap. In our tests on eight compounds of Cr, Fe, Co or Ni without moments, HSE06's gap was always wider than the measured one, by 0.5 to 2.3 eV, about as much as it lay above plain r²SCAN's.", "The remaining notes are on the crystal's structure and ground state.", "r²SCAN+rVV10 puts Cu's and Ag's filled d levels too high, so such a compound's gap is typically 0.6 to 1.1 eV too narrow, and can close."], "caution": "Some of these results are doubtful; see the notes after them.", "values": {"refractive_index_at_long_wavelengths": 2.95, "electronic_permittivity": 8.68, "refractive_index_at_589_nm": 3.87, "refractive_index_at_589_nm_by_polarisation": {"across c": 4.27, "along c": 3.13}, "birefringence_at_long_wavelengths": 0.326, "birefringence_at_589_nm": 1.137, "abbe_number": null, "onset_of_direct_absorption_at_1_per_μm_eV": 1.71, "onset_above_band_gap_eV": 0.58, "onset_of_direct_absorption_at_10_per_μm_eV": 1.93, "direct_absorption_at_589_nm_per_μm": 24, "efficiency_of_an_ideal_solar_cell_0.5_μm_thick_by_direct_absorption_percent": 16.6}, "structure": {"cell": {"a": 5.207, "c": 5.124}, "sites": [["Cu", "2e", 0.5, 0, 0], ["Cr", "1a", 0, 0, 0], ["S", "4n", 0.2301, 0.2301, 0.2503]], "relaxed_in": "r²SCAN+rVV10", "starting_structure": "a calculated one, made by putting other elements into a structure from the Materials Project or the Crystallography Open Database and relaxing it with the learned potential PET-OMat"}, "ground_state": {"method": "r²SCAN+rVV10", "program": "dft", "energy_above_hull_meV_per_atom": 153, "magnetic_order": "none"}, "notes_on_the_results": {"notes": ["The shift to HSE06's gap, of 0.73 eV, is probably set by d or f levels. It would then be false for the other transitions, and this spectrum far from the real one.", "Every transition is moved up by 0.73 eV, which makes the least direct gap 1.28 eV, as in HSE06. The band gap in HSE06 is 1.13 eV, and without phonons nothing is absorbed between the two.", "The transition across r²SCAN+rVV10's least direct gap, at M, is forbidden or nearly so: its Kane energy 2|p|²/m is under 0.01 eV. No transition at that point up to 3.0 eV higher has a mean Kane energy of 1 eV.", "Direct absorption that is under 1 per μm, but can still matter in a thick piece, begins at the least direct gap of 1.28 eV.", "Some polarisation reaches 1 per μm at 1.68 eV, and at 1.85 eV all of them do, a spread of 0.17 eV. By axis, it is first reached at 1.68 eV across c and 1.85 eV along c.", "Up to 8 eV, the mean ε₂, smoothed by 0.1 eV, has peaks of 9.6 at 2.3 eV, 10 at 3.9 eV and 5.4 at 6.1 eV.", "Light of 589 nm lies above the direct gap, so the index there is the real part of a complex one, which we haven't tested and which can change fast with the wavelength. The mean index doesn't rise from 656 nm to 486, where it is 4.08 and 3.37, so it has no Abbe number.", "Sunlight (AM1.5G) offers 43.4 mA/cm² above the band gap of 1.13 eV, of which a film 500 nm thick on a mirror, with no reflection at its front, absorbs 22.0 by direct transitions. With only the radiative loss of a perfect absorber with that gap, a film's efficiency would be 16.6%. That is as uncertain as the absorption near the edge.", "The shift exceeds the gap that it corrects, so the strength of the absorption near the edge is uncertain. Local fields would lower the index and the absorption most for light polarised perpendicular to its layers. In our tests on four layered semiconductors, that index less the one within the layers was 0.2 to 0.6 too high, so a large birefringence may be half the real one, and a small one many times too small or of the wrong sign.", "The remaining notes are on the crystal's structure and ground state.", "Another structure of this formula, one built by analogy with a form of Cu₂WS₄, in space group I-42m, lies 7 meV per atom below the crystal."], "on_the_method": {"known_error": "In our test on pyrite, in which so large a shift was set by d levels, this method put the edge of absorption over 1 eV too high."}}, "run_times": {"this_property": ["HSE06 single point with band energies (7 atoms, 108 k-points, bands at 5 k-points): 15 s on 16 vCPUs (AMD EPYC).", "r²SCAN+rVV10 single point with independent-particle optics (7 atoms, 250 k-points, 71 bands, k·p interpolation between the k-points): 39 s on 4 vCPUs (Intel Xeon).", "r²SCAN+rVV10 single point with independent-particle optics (7 atoms, 250 k-points, 1 k-point for the optics, 16 empty bands): 22 s on 4 vCPUs (Intel Xeon).", "Together these used 8.1 vCPU-minutes."]}}